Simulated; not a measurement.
{"title": "Selective deposition: binding and first reactions of OctPO₃H₂ [octylphosphonic acid] on amorphous Si₃N₄ with 4.3 NH₂ and 4.3 NH per nm²", "notation": "A star marks what is bound to the surface.", "series": [{"series": "Selective deposition: OctPO₃H₂ [octylphosphonic acid] on each surface", "what_changes": "the surface"}, {"series": "Selective deposition: each inhibitor on amorphous Si₃N₄ with 4.3 NH₂ and 4.3 NH per nm²", "what_changes": "the inhibitor"}], "method": {"slab": "The slab was cut from a glass that learned NEP potentials quenched from the melt, and that r²SCAN+rVV10 relaxed to zero stress. Its lower part is held, and the cut bonds there are capped with H. The learned PET-MAD-S 1.6 annealed both the glass and the slab's top, and r²SCAN+rVV10 then chose among several forms. The cell holds 2 copies of that patch, and the counts and areas in its description are for one. For this record DFT relaxed all but the 78 held atoms of the slab's 210 (Si₆₂N₉₂H₅₆), in a periodic cell of 14.85 by 15.68 Å at 91° (2.33 nm²) that is 32.5 Å high.", "dft": "Plane-wave PAW DFT, with a cutoff of 540 eV (around which the plane waves fade out), the Γ point alone, Gaussian smearing of 0.01 eV and a dipole correction. Each gas is one molecule in a box, at the same cutoff. Structures were converged on r²SCAN+rVV10's own forces, to 0.03 eV/Å unless a doubt says otherwise, by our optimiser, in which a learned potential only chooses the next point. Each energy is then a single point with a search for lower electronic states, magnetic ones included. The values in HSE06-D3(BJ), optB88-vdW, rev-vdW-DF2 and ωB97M-V are such single points on r²SCAN+rVV10's structures, and not those methods' own minima or saddles.", "search_for_poses": "Poses of the whole molecule were proposed by the learned potential PET-MAD-S 1.6.0 and another learned potential, from 240 starts and by brief heating. DFT relaxed 7 of the lowest. The bound state is the lowest that stayed whole, of those and of the reactions' own starts, and a lower one may exist.", "search_for_reactions": "The sorts of reaction were chosen by rule, from the molecule's groups and the face's sites. Each was searched with the potential PET-MAD (PET-MAD-S 1.6, learned from r²SCAN without spin), with D3(BJ) added, from many docked starts at a few sites of each kind and from the lowest poses, by climbing from half-made bonds and by driving them. A second search with a learned potential proposed further paths. DFT followed the likeliest paths of the likeliest sorts, going by their tops and by how firmly their products are held. A product is its own path's, and a lower one may lie at another site. A saddle has a negative curvature in DFT, and was followed down on both sides. No barrier was searched for between the gas, the bound state and a path's own start. A lower path, or another reaction altogether, may exist.", "warnings": "The optimiser's points go through the program's interface for dynamics, which can warn of a trajectory's energy whenever the search jumps to an unrelated structure. A real change of electronic state at a given structure shows against its single point, and is then listed as a doubt.", "states": "All of these are r²SCAN+rVV10's, unless a key names another method. An atom's number is its place in the cell, and a bonded neighbour is any atom within about 1.3 times the sum of the covalent radii, which at a saddle can be a mere contact. Energies count from the surface before the step, with any arriving gas far away. An imaginary wavenumber is from DFT's curvature along a direction that the optimiser's model gave, so its size is a lower limit. A slab's gap and edges are those of the whole thin slab at its k-points, surface states and underside included, so they aren't the material's own. Where a molecule has no bound empty level, its LUMO is a state of its box. The dipole is the whole cell's, and is positive where its positive end is on top. Lists of vibrations hold the other atoms still, and so can give a smaller imaginary one. Positions are those of the molecule and the atoms that hold it, with the vacuum along +z."}, "known_errors": ["This method's transition states missed our check against measurements: r²SCAN+rVV10 put 18 of 19, mostly of small molecules on silicon and metals, lower against the gas than experiments do, and was off by 0.38 eV on average (76% of their mean size, or 3.7 decades in a rate at 250 °C), and rev-vdW-DF2 by 0.30 eV (59%). A second check judged r²SCAN+rVV10's mean errors by pass marks that we fixed beforehand. Its measurements are mostly of small molecules, and its desorptions mostly of weakly bound ones, near 200 K. The 55 free-energy barriers to desorption from metals were 22% off, mostly too high, which passes, but is no better than guessing one value for all (rev-vdW-DF2 was 30% off, mostly too low, and misses). Without Au and Ag r²SCAN+rVV10's error is 32%, which would miss. The 31 on bare oxides and graphite were 18% off, which passes (rev-vdW-DF2 was 29% off, and misses). The 20 prefactors of desorption were 1.5 decades off, mostly too high, which only just passes, but is no better than guessing one value for all. The 16 free-energy barriers to a first reaction on metals were 26% off, mostly too low, which misses (rev-vdW-DF2 was 26% off, mostly too low, and misses). The 14 free-energy barriers to a layer's decomposition on metals were 51% off, mostly too high, which misses, and is no better than guessing one value for all (rev-vdW-DF2 was 50% off, and misses). The worst was four times too high, in a perfect layer that left its fragments no free site, and 3 more layers gave no value. The 10 chances that a precursor reacts at a collision were 4.2 decades off, too high in 8, which misses, and is no better than guessing one value for all (rev-vdW-DF2 was 4.0 decades off, too high in 8, and misses). About half of those references are our estimates from the dose that saturates a face, whereas the calculation is for its best site. The 12 chances that H₂ or CH₄ reacts at a collision with a metal were 1.6 decades off, too high in 12, which passes (rev-vdW-DF2 was 1.0 decades off, too high in 10, and passes). The 43 full layers' densities were 27% off, which misses. On metals the outcome was right for 42 of 43 molecules that react on heating, and 18 of 27 that leave whole, which misses. Another 5 of its slowest cases hadn't ended. No rate was checked for a precursor of Mo, Ru or Hf, on a native oxide, or for any precursor on a layer.", "In r²SCAN+rVV10, 39 bound states moved by 0.02 eV on average (1% of the binding), and by 0.2 eV at most. The tops of 34 fastest reactions moved by 0.11 eV (11% of the barrier): four were lower by 0.1 to 0.5 eV, and three were higher, the worst by 0.8 and 1.2 eV. Once a slower reaction's top fell by 0.5 eV, which made it the fastest. Both searches share their potentials and their rules for sites, so they can miss the same path.", "Outside the rates, energies are electronic ones, extrapolated to no smearing, with no zero-point, thermal or entropy terms and no spin–orbit coupling. They hold for this slab and coverage, and the slab's size wasn't varied for this case.", "The face is one ideal slab, without steps, defects or impurities other than any that its description names, and it carries one such molecule in each cell.", "These are calculated steps on ideal slabs, and no forecast of whether or where a film grows, even where the methods agree. A rule that we built on such steps called 22 of 50 published cases of selective deposition rightly (44%), where always saying “no selectivity” gets 25.", "The Si₃N₄ slab isn't in its lowest form. The values here count from the slab as it was prepared, unless they say otherwise."], "doubts": ["This is one patch of 1.2 nm² of one glass, whose sites differ from each other and from other patches'. Its top has tetrahedra that share an edge, which may be unusually reactive."], "binding": {"value": {"quantity": "adsorption energy, which is negative where it binds. With its sign turned it's the barrier to desorption, if none lies in the way of adsorption", "eV": {"r²SCAN+rVV10": -1.89, "HSE06-D3(BJ)": -2.05, "optB88-vdW": -2.02, "rev-vdW-DF2": -1.73, "ωB97M-V": -1.81}, "agreement": "The slab's 5 methods with dispersion agree on the sign, and span 0.32 eV, or 17% of r²SCAN+rVV10's value."}, "relaxed_poses_above_the_lowest_in_r²SCAN+rVV10_eV": "0.00 (it reacted), 0.06, 0.17, 0.22, 0.24, 0.27, 0.32. These are the relaxations' own energies, before any search for a lower magnetic state.", "held_by": "2 hydrogen bonds between its H and the face's N and 1 hydrogen bond between its O and the face's H", "shortest_distances_Å": {"its H to the face's N": 1.41, "its O to the face's H": 1.77}, "its_most_stretched_bond": "O–H, by 15%", "states": {"the surface alone": {"bonded_neighbours_Å": {"N113": "Si103 1.75, Si83 1.76, Si137 1.78", "N193": "H195 1.01, H197 1.01, Si125 1.72"}, "bader_charges_e": {"N113": -2.38, "N193": -1.57}, "gap_eV": {"r²SCAN+rVV10": 3.77, "HSE06-D3(BJ)": 4.4}, "band_edges_from_the_vacuum_eV": {"r²SCAN+rVV10": {"highest_filled": -4.53, "lowest_empty": -0.76}, "HSE06-D3(BJ)": {"highest_filled": -5.15, "lowest_empty": -0.75}}, "dipole_e_Å": 0.96}, "the free molecule": {"bonded_neighbours_Å": {"H240": "O221 0.96", "H241": "O222 0.96"}, "bader_charges_e": {"P219": 3.63, "H240": 0.61, "H241": 0.61}, "homo_lumo_gap_eV": {"r²SCAN+rVV10": 6.79, "HSE06-D3(BJ)": 7.32}}, "the bound molecule": {"bonded_neighbours_Å": {"N113": "Si83 1.76, Si103 1.80, Si137 1.81", "N193": "H197 1.02, H195 1.02, Si125 1.78", "P219": "O220 1.49, O221 1.55, O222 1.59, C218 1.80", "H240": "O221 1.11", "H241": "O222 1.00"}, "bader_charges_e": {"N113": -2.34, "N193": -1.5, "P219": 3.65, "H240": 0.61, "H241": 0.63, "sum over the atoms from the gas": -0.19}, "gap_eV": {"r²SCAN+rVV10": 3.91, "HSE06-D3(BJ)": 4.61}, "dipole_e_Å": 0.65}}, "vibrations": {"method": "r²SCAN+rVV10, harmonic, with imaginary wavenumbers written as negative", "moving_atoms": "C8H22N2O3P", "zero_point_energy_less_the_reactants_eV": 0.03, "wavenumbers_per_cm": [3548, 3466, 3152, 3093, 3075, 3074, 3070, 3057, 3042, 3038, 3020, 3018, 3008, 3003, 3000, 2998, 2989, 2987, 2973, 2971, 2965, 1615, 1561, 1512, 1499, 1492, 1490, 1488, 1479, 1472, 1469, 1435, 1398, 1391, 1387, 1373, 1367, 1344, 1340, 1331, 1327, 1319, 1298, 1288, 1275, 1272, 1255, 1245, 1211, 1200, 1180, 1132, 1127, 1092, 1075, 1072, 1057, 1038, 1021, 1003, 993, 967, 920, 906, 901, 878, 856, 845, 837, 805, 795, 771, 760, 742, 733, 722, 705, 572, 537, 485, 474, 473, 450, 416, 408, 370, 350, 321, 290, 258, 233, 224, 209, 202, 178, 164, 151, 146, 129, 112, 97, 76, 71, 63, 60, 47, 38, 31]}}, "reactions": [{"sort": "condensation of its O–H with the face's N–H group", "equation": "NH₂* + OctPO₃H₂ → C₈H₁₈O₃P* + NH₃", "reacting_bonds": {"where_the_path's_search_began": "in place of an NH₂ bonded to one Si", "bonds_to_form": ["H241–N188", "Si124–O222"], "bonds_to_break": ["O222–H241"], "bonds_free_to_break_or_stay": ["Si124–N188"]}, "outcome": "One saddle was found on the path. The product has a lower form, which a learned potential found and DFT relaxed, and the way to it wasn't calculated.", "doubts": ["Some of these results are doubtful; see the notes after them."], "values": [{"quantity": "barrier, from the bound molecule to the highest saddle", "eV": {"r²SCAN+rVV10": 0.63, "HSE06-D3(BJ)": 0.73, "optB88-vdW": 0.59, "rev-vdW-DF2": 0.6, "ωB97M-V": 0.52}, "agreement": "The slab's 5 methods with dispersion span 0.21 eV, or 33% of r²SCAN+rVV10's value."}, {"quantity": "energy of the highest saddle, from the reactants apart", "eV": {"r²SCAN+rVV10": -1.26, "HSE06-D3(BJ)": -1.33, "optB88-vdW": -1.43, "rev-vdW-DF2": -1.13, "ωB97M-V": -1.29}, "agreement": "The slab's 5 methods with dispersion agree on the sign, and span 0.30 eV, or 24% of r²SCAN+rVV10's value."}, {"quantity": "reaction energy with all the products on the surface, from the reactants apart", "eV": {"r²SCAN+rVV10": -2.19, "HSE06-D3(BJ)": -2.24, "optB88-vdW": -2.27, "rev-vdW-DF2": -1.93, "ωB97M-V": -2.18}, "agreement": "The slab's 5 methods with dispersion agree on the sign, and span 0.34 eV, or 16% of r²SCAN+rVV10's value."}, {"quantity": "reaction energy with the by-product in the gas, from the reactants apart", "eV": {"r²SCAN+rVV10": -1.31, "HSE06-D3(BJ)": -1.36, "optB88-vdW": -1.46, "rev-vdW-DF2": -1.15, "ωB97M-V": -1.42}, "agreement": "The slab's 5 methods with dispersion agree on the sign, and span 0.31 eV, or 24% of r²SCAN+rVV10's value."}, {"quantity": "the same, with the product in its settled form", "eV": {"r²SCAN+rVV10": -1.5, "HSE06-D3(BJ)": -1.56, "optB88-vdW": -1.67, "rev-vdW-DF2": -1.35, "ωB97M-V": -1.62}, "agreement": "The slab's 5 methods with dispersion agree on the sign, and span 0.32 eV, or 21% of r²SCAN+rVV10's value."}, {"quantity": "desorption energy of the by-product, which includes the surface's relaxation afterwards, with no barrier searched for", "eV": {"r²SCAN+rVV10": 0.89, "HSE06-D3(BJ)": 0.88, "optB88-vdW": 0.81, "rev-vdW-DF2": 0.77, "ωB97M-V": 0.75}, "agreement": "The slab's 5 methods with dispersion agree on the sign, and span 0.14 eV, or 16% of r²SCAN+rVV10's value."}], "states": [{"state": "the path's start", "is": "a minimum", "energy_eV": -1.78, "lengths_Å": {"H241–N188": 1.68, "Si124–O222": 3.81, "O222–H241": 1.01, "Si124–N188": 1.75}, "bonded_neighbours_Å": {"Si124": "N136 1.70, N188 1.75, N112 1.80, N96 1.84", "N188": "H190 1.01, H192 1.02, Si124 1.75", "O222": "H241 1.01, P219 1.57", "H241": "O222 1.01"}, "bader_charges_e": {"Si124": 3.17, "N188": -1.56, "O222": -1.48, "H241": 0.64, "sum over the atoms from the gas": -0.15}, "gap_eV": {"r²SCAN+rVV10": 3.86, "HSE06-D3(BJ)": 4.56}, "dipole_e_Å": 0.67}, {"state": "the saddle", "is": "a saddle", "energy_eV": -1.26, "lengths_Å": {"H241–N188": 1.02, "Si124–O222": 2.4, "O222–H241": 1.95, "Si124–N188": 1.84}, "angles_deg": {"O222–H241–N188": 104, "Si124–N188–H241": 110, "H241–O222–Si124": 66, "N188–Si124–O222": 68}, "imaginary_wavenumber_per_cm": 98, "bonded_neighbours_Å": {"Si124": "N136 1.69, N112 1.78, N188 1.84, N96 1.93", "N188": "H190 1.02, H241 1.02, H192 1.07, Si124 1.84", "O222": "P219 1.51", "H241": "N188 1.02"}, "bader_charges_e": {"Si124": 3.15, "N188": -1.43, "O222": -1.57, "H241": 0.46}, "gap_eV": {"r²SCAN+rVV10": 3.82, "HSE06-D3(BJ)": 4.53}, "dipole_e_Å": 0.42}, {"state": "the path's end", "is": "a minimum", "energy_eV": -2.19, "lengths_Å": {"H241–N188": 1.01, "Si124–O222": 1.67, "O222–H241": 2.64, "Si124–N188": 1.73}, "bonded_neighbours_Å": {"Si124": "O222 1.67, N136 1.72, N112 1.72, N188 1.73", "N188": "H241 1.01, H190 1.02, Si124 1.73", "O222": "P219 1.57, Si124 1.67", "H241": "N188 1.01"}, "bader_charges_e": {"Si124": 3.25, "N188": -1.57, "O222": -1.66, "H241": 0.37}, "gap_eV": {"r²SCAN+rVV10": 3.59, "HSE06-D3(BJ)": 4.18}, "dipole_e_Å": 1.03, "other_bonds_since_the_reactants": "N182–H192 formed, and N96–Si124 and N188–H192 parted"}, {"state": "the surface after the step", "is": "a minimum", "lengths_Å": {"Si124–O222": 1.72}, "bonded_neighbours_Å": {"O222": "P219 1.60, Si124 1.72"}, "bader_charges_e": {"Si124": 3.19, "O222": -1.63}, "gap_eV": {"r²SCAN+rVV10": 3.8, "HSE06-D3(BJ)": 4.47}, "band_edges_from_the_vacuum_eV": {"r²SCAN+rVV10": {"highest_filled": -4.57, "lowest_empty": -0.77}, "HSE06-D3(BJ)": {"highest_filled": -5.19, "lowest_empty": -0.72}}, "dipole_e_Å": 0.9}, {"state": "the leaving gas", "is": "a molecule of NH₃", "lengths_Å": {"H241–N188": 1.01}, "bonded_neighbours_Å": {"N188": "H190 1.01, H241 1.01, H192 1.01", "H241": "N188 1.01"}, "bader_charges_e": {"N188": -1.05, "H241": 0.35}, "homo_lumo_gap_eV": {"r²SCAN+rVV10": 6.23, "HSE06-D3(BJ)": 6.76}}, {"state": "the settled product", "bonded_neighbours_Å": {"Si124": "N136 1.69, N112 1.78, N96 1.82, O222 1.71", "O222": "P219 1.61, Si124 1.71"}, "bader_charges_e": {"Si124": 3.2, "O222": -1.64}, "gap_eV": {"r²SCAN+rVV10": 3.82, "HSE06-D3(BJ)": 4.48}, "dipole_e_Å": 0.89}], "vibrations_at_its_top": {"method": "r²SCAN+rVV10, harmonic, with imaginary wavenumbers written as negative", "moving_atoms": "C8H26N4O3PSi", "zero_point_energy_less_the_reactants_eV": 0.15, "wavenumbers_per_cm": [3526, 3516, 3482, 3442, 3410, 3326, 3239, 3204, 3084, 3081, 3078, 3061, 3046, 3037, 3033, 3026, 3019, 3007, 3002, 2999, 2986, 2982, 2979, 2972, 2971, 2600, 1649, 1576, 1564, 1500, 1497, 1491, 1484, 1477, 1472, 1468, 1466, 1447, 1410, 1402, 1391, 1385, 1369, 1362, 1343, 1330, 1329, 1318, 1298, 1286, 1256, 1252, 1244, 1224, 1211, 1183, 1162, 1136, 1117, 1109, 1103, 1086, 1079, 1078, 1059, 1039, 1016, 1006, 986, 942, 927, 920, 914, 903, 891, 874, 863, 855, 842, 810, 790, 769, 744, 736, 716, 708, 705, 691, 676, 662, 648, 609, 556, 553, 515, 513, 488, 481, 448, 438, 433, 428, 402, 369, 338, 319, 313, 304, 283, 274, 266, 255, 239, 210, 209, 175, 169, 160, 123, 116, 107, 102, 87, 70, 60, 57, 44, 28, -77]}, "notes_on_the_results": {"doubts": ["By the path's end, N182–H192 formed, and N96–Si124 and N188–H192 parted too. The energies include that."]}}, {"sort": "scission of its O–H bond", "equation": "OctPO₃H₂ → C₈H₁₈O₃P* + H*, by O–H scission, opening one of the face's Si–N bonds", "reacting_bonds": {"where_the_path's_search_began": "with the molecule's H brought to an NH bonded to two Si, and its O to a Si atom bonded to four N and one Si, across the bond between those", "bonds_to_form": ["H240–N143", "O220–Si137"], "bonds_to_break": ["O221–H240", "N143–Si137"]}, "outcome": "One saddle was found on the path.", "doubts": ["Some of these results are doubtful; see the notes after them."], "values": [{"quantity": "barrier, from the bound molecule to the highest saddle", "eV": {"HSE06-D3(BJ)": 0.23, "optB88-vdW": 0.08, "ωB97M-V": 0.05}}, {"quantity": "energy of the highest saddle, from the reactants apart", "eV": {"HSE06-D3(BJ)": -1.82, "optB88-vdW": -1.94, "rev-vdW-DF2": -1.64, "ωB97M-V": -1.76}}, {"quantity": "largest rise to a saddle on the path itself", "definition": "The energy of the saddle less that of the path's start.", "eV": {"r²SCAN+rVV10": 0.2, "HSE06-D3(BJ)": 0.22, "optB88-vdW": 0.18, "rev-vdW-DF2": 0.2, "ωB97M-V": 0.22}, "agreement": "The slab's 5 methods with dispersion span 0.04 eV, or 20% of r²SCAN+rVV10's value."}, {"quantity": "reaction energy with all the products on the surface, from the reactants apart", "eV": {"r²SCAN+rVV10": -2.08, "HSE06-D3(BJ)": -2.12, "optB88-vdW": -2.2, "rev-vdW-DF2": -1.88, "ωB97M-V": -2.06}, "agreement": "The slab's 5 methods with dispersion agree on the sign, and span 0.32 eV, or 15% of r²SCAN+rVV10's value."}], "states": [{"state": "the saddle", "is": "a saddle", "lengths_Å": {"H240–N143": 1.01, "O220–Si137": 1.71, "O221–H240": 2.16, "N143–Si137": 2.49}, "angles_deg": {"O221–H240–N143": 143, "Si137–N143–H240": 98, "N143–Si137–O220": 74}, "imaginary_wavenumber_per_cm": 148, "bonded_neighbours_Å": {"Si137": "O220 1.71, N99 1.77, N113 1.77, N139 1.81", "N143": "H240 1.01, H179 1.01, Si118 1.71", "O220": "P219 1.58, Si137 1.71", "O221": "P219 1.48", "H240": "N143 1.01"}, "bader_charges_e": {"Si137": 3.18, "N143": -1.63, "O220": -1.65, "O221": -1.55, "H240": 0.43, "sum over the atoms from the gas": -0.51}, "gap_eV": {"r²SCAN+rVV10": 3.81, "HSE06-D3(BJ)": 4.51}, "dipole_e_Å": 0.63}, {"state": "the path's end", "is": "a minimum", "energy_eV": -2.08, "lengths_Å": {"H240–N143": 1.02, "O220–Si137": 1.67, "O221–H240": 2.26, "N143–Si137": 3.3}, "bonded_neighbours_Å": {"Si137": "O220 1.67, N99 1.71, N113 1.76, N139 1.77", "N143": "H179 1.01, H240 1.02, Si118 1.72", "O220": "P219 1.59, Si137 1.67", "O221": "P219 1.48", "H240": "N143 1.02"}, "bader_charges_e": {"Si137": 3.22, "N143": -1.58, "O220": -1.65, "O221": -1.54, "H240": 0.41, "sum over the atoms from the gas": -0.53}, "gap_eV": {"r²SCAN+rVV10": 3.82, "HSE06-D3(BJ)": 4.53}, "dipole_e_Å": 0.54}], "notes_on_the_results": {"doubts": ["At the path's start O221–H240 parted already. No saddle was located for that, and one may lie higher."]}}], "rates": {"about": "Rates are by transition-state theory, from each named method's energies on r²SCAN+rVV10's structures, with a value for each temperature. The spread is the range of the methods' logarithms. rev-vdW-DF2 and optB88-vdW are close kin, so their agreement shows little. Gases are ideal, with their translation, rigid rotation, symmetry number and spin. Calculated vibrations are r²SCAN+rVV10's harmonic ones, of the whole molecule and of the surface's light atoms that it engages. A small imaginary one counts as real, and any under 50 cm⁻¹ is raised to that. Every site is taken to cover 0.2 nm², to match the calculated one, to ignore its neighbours and to trap each molecule that strikes it while it's empty. Desorption follows from that by detailed balance. “At once” marks a constant over kT/h, about 10¹³ s⁻¹, where this theory fails and no spread is given. A reaction's rate is how fast an unreacted site is converted for good, if that were its only reaction. A product can fall back until its by-product leaves, or until a further step uses it up, which is assumed to take a second. Only the time that a site spends unreacted is counted, so a rate can exceed that step's. The rate includes the wait for a molecule, so it can't exceed the collisions, and methods that all reach that limit may still differ on the barrier. Tunnelling, other conformers and a weakly bound molecule's free gliding are left out, so the spread isn't the whole error. These are single steps on an ideal face, and not rates of growth.", "celsius": [150, 250, 350, 450], "gas_pressure_Pa": 10, "log10_collisions_with_a_site_per_second": [4.3, 4.2, 4.2, 4.1], "the_whole_molecule": {"vibrations": "calculated", "entropy_of_adsorption_J_per_mol_K_at_250_C_and_1_bar": -269, "desorption": {"log10_prefactor_per_second_at_250_C": 22.0, "log10_rate_constant_per_second": {"r²SCAN+rVV10": [-0.4, 3.9, 6.8, 8.9], "rev-vdW-DF2": [1.5, 5.4, 8.1, 10.0], "optB88-vdW": [-2.0, 2.6, 5.7, 7.9], "HSE06-D3(BJ)": [-2.4, 2.3, 5.5, 7.7], "ωB97M-V": [0.5, 4.6, 7.4, 9.4], "spread": [3.9, 3.1, 2.6, 2.3]}}, "log10_share_of_sites_taken_if_it_did_not_react": {"r²SCAN+rVV10": [0.0, -0.2, -2.6, -4.7], "rev-vdW-DF2": [0.0, -1.2, -3.9, -5.8], "optB88-vdW": [0.0, 0.0, -1.5, -3.8], "HSE06-D3(BJ)": [0.0, 0.0, -1.3, -3.6], "ωB97M-V": [0.0, -0.5, -3.2, -5.2], "spread": [0.0, 1.2, 2.6, 2.2]}}, "reactions": [{"equation": "NH₂* + OctPO₃H₂ → C₈H₁₈O₃P* + NH₃", "vibrations": "calculated", "over_its_transition_state_from_the_bound_molecule": {"log10_prefactor_per_second_at_250_C": 11.7, "log10_rate_constant_per_second": {"r²SCAN+rVV10": [3.0, 4.7, 5.8, 6.6], "rev-vdW-DF2": [3.3, 5.0, 6.0, 6.8], "optB88-vdW": [3.4, 5.0, 6.1, 6.8], "HSE06-D3(BJ)": [1.8, 3.7, 5.0, 5.9], "ωB97M-V": [4.2, 5.7, 6.6, 7.3], "spread": [2.4, 2.0, 1.6, 1.4]}}, "log10_reverse_rate_constant_per_second": {"r²SCAN+rVV10": [1.6, 3.7, 5.1, 6.1], "rev-vdW-DF2": [3.2, 5.0, 6.2, 7.1], "optB88-vdW": [2.7, 4.6, 5.9, 6.8], "HSE06-D3(BJ)": [1.8, 3.9, 5.3, 6.3], "ωB97M-V": [2.2, 4.1, 5.5, 6.5], "spread": [1.6, 1.3, 1.1, 1.0]}, "desorption_of_its_by_product": {"log10_prefactor_per_second_at_250_C": 17.0, "log10_rate_constant_per_second": {"r²SCAN+rVV10": [7.9, 9.7, 10.9, 11.7], "rev-vdW-DF2": [9.3, 10.8, 11.8], "optB88-vdW": [8.9, 10.5, 11.5], "HSE06-D3(BJ)": [8.1, 9.8, 11.0, 11.8], "ωB97M-V": [9.5, 11.0, 11.9, 12.6]}}, "log10_chance_that_a_colliding_molecule_reacts_before_it_leaves": {"r²SCAN+rVV10": [0.0, -0.1, -1.0, -2.3], "rev-vdW-DF2": [0.0, -0.6, -2.1, -3.2], "optB88-vdW": [0.0, 0.0, -0.2, -1.1], "HSE06-D3(BJ)": [0.0, 0.0, -0.6, -1.8], "ωB97M-V": [0.0, 0.0, -0.8, -2.1], "spread": [0.0, 0.6, 1.9, 2.1]}, "log10_rate_per_site_per_second_if_it_were_the_only_reaction": {"r²SCAN+rVV10": [3.0, 4.0, 3.2, 1.9], "rev-vdW-DF2": [3.3, 3.6, 2.1, 1.0], "optB88-vdW": [3.3, 4.1, 4.0, 3.0], "HSE06-D3(BJ)": [1.8, 3.6, 3.6, 2.3], "ωB97M-V": [3.9, 4.2, 3.4, 2.1], "spread": [2.1, 0.6, 1.9, 2.0]}}, {"equation": "OctPO₃H₂ → C₈H₁₈O₃P* + H*, by O–H scission, opening one of the face's Si–N bonds", "note": "By r²SCAN+rVV10 at 150 °C its product mostly falls back, so its rate rests on the assumed further step, and would be higher if that is quicker.", "vibrations": "calculated", "over_its_transition_state_from_the_bound_molecule": {"log10_prefactor_per_second_at_250_C": 13.8, "log10_rate_constant_per_second": {"rev-vdW-DF2": [11.7, 12.1, 12.6], "optB88-vdW": [11.8, 12.1, 12.4, 12.6], "HSE06-D3(BJ)": [10.0, 10.7, 11.2], "ωB97M-V": [12.1, 12.4, 12.7, 12.8]}}, "log10_rate_per_site_per_second_if_it_were_the_only_reaction": {"r²SCAN+rVV10": [2.3, 1.9, -0.7, -2.9], "rev-vdW-DF2": [1.8, 0.4, -2.3, -4.4], "optB88-vdW": [2.1, 1.9, 0.2, -2.1], "HSE06-D3(BJ)": [0.8, 0.8, -0.4, -2.7], "ωB97M-V": [2.9, 2.0, -0.9, -3.1], "spread": [2.1, 1.6, 2.5, 2.3]}}]}, "run_times": ["placing of the adsorbate's starts, by geometry alone: 10 s on 4 vCPUs (Intel Xeon).", "relaxations with a learned potential, and not DFT, 2 runs (241 atoms): 2 to 72 s each on one shared H100.", "anneals by molecular dynamics, and relaxations with a learned potential, and not DFT, 4 runs (237 to 241 atoms): 54 to 66 s each on one shared H100.", "search for poses with the learned potential PET-MAD-S 1.6.0 and D3 (241 atoms): 4,345 s on 16 vCPUs (Intel Xeon).", "r²SCAN+rVV10 relaxation, with the learned potential PET-MAD choosing the steps, 17 runs (210 to 241 atoms): 72 to 708 s each on 16 vCPUs (AMD EPYC, Intel Xeon).", "r²SCAN+rVV10 single point, with a search for lower electronic states, 27 runs (210 to 241 atoms): 88 to 472 s each on 16 vCPUs (AMD EPYC, Intel Xeon).", "r²SCAN+rVV10 relaxation of a molecule in the DFT code, with the learned potential PET-MAD choosing the steps (31 atoms): 38 s on 16 vCPUs (AMD EPYC).", "r²SCAN+rVV10 single point of a molecule in the DFT code, with a search for lower electronic states (31 atoms): 72 s on 16 vCPUs (AMD EPYC).", "search for the step's paths with the learned potential PET-MAD and D3(BJ), 2 runs (241 atoms): 10,084 to 11,636 s each on 32 vCPUs (AMD EPYC, Intel Xeon).", "first guesses at the step's saddles with the learned potential PET-MAD and D3(BJ), 2 runs (241 atoms): 739 to 1,123 s each on 16 vCPUs (AMD EPYC, Intel Xeon).", "searches for saddles and their ends with a learned potential, and not DFT, 6 runs (241 atoms): 45 to 467 s each on one shared H100.", "turning groups about their bonds, with no energies, 2 runs: 4 to 5 s each on 4 vCPUs (AMD EPYC).", "checks of the proposed structures with the learned potential PET-MAD and D3(BJ), 2 runs (241 atoms): 583 to 641 s each on 8 vCPUs (Intel Xeon).", "r²SCAN+rVV10 search for saddles and their ends in the DFT code, with the learned potential PET-MAD choosing the steps, 3 runs (241 atoms): 550 to 5,020 s each on 32 vCPUs (AMD EPYC, Intel Xeon).", "rev-vdW-DF2 single point of a molecule in the DFT code, with a search for lower electronic states (31 atoms): 25 s on 16 vCPUs (AMD EPYC).", "optB88-vdW single point of a molecule in the DFT code, with a search for lower electronic states (31 atoms): 92 s on 16 vCPUs (Intel Xeon).", "HSE06-D3(BJ) single point of a molecule in the DFT code, with a search for lower electronic states (31 atoms): 46 s on 16 vCPUs (AMD EPYC).", "ωB97M-V single point of a molecule in the DFT code, with a search for lower electronic states (31 atoms): 326 s on 16 vCPUs (Intel Xeon).", "rev-vdW-DF2 single point, with a search for lower electronic states, 4 runs (210 to 241 atoms): 106 to 312 s each on 16 vCPUs (AMD EPYC, Intel Xeon).", "optB88-vdW single point, with a search for lower electronic states, 4 runs (210 to 241 atoms): 90 to 327 s each on 16 vCPUs (AMD EPYC, Intel Xeon).", "HSE06-D3(BJ) single point, with a search for lower electronic states (210 atoms): 19 s on one H100.", "ωB97M-V single point, with a search for lower electronic states (210 atoms): 53 s on one H200.", "rev-vdW-DF2 single points on 3 structures in the DFT code, with a search for lower electronic states (241 atoms): 1,102 s on 16 vCPUs (Intel Xeon).", "optB88-vdW single points on 3 structures in the DFT code, with a search for lower electronic states (241 atoms): 300 s on 16 vCPUs (AMD EPYC).", "HSE06-D3(BJ) single points on 3 structures in the DFT code, with a search for lower electronic states (241 atoms): 2,956 s on 16 vCPUs (Intel Xeon).", "a run of the DFT code that needed more memory, 6 runs (237 to 241 atoms): 355 to 830 s each on 16 vCPUs (AMD EPYC, Intel Xeon).", "ωB97M-V single points on 3 structures in the DFT code, with a search for lower electronic states (241 atoms): 7,769 s on 32 vCPUs (Intel Xeon).", "r²SCAN+rVV10 search for saddles and their ends in the DFT code, with the learned potential PET-MAD choosing the steps, 2 runs (241 atoms): 2,975 to 5,354 s each on 16 vCPUs (AMD EPYC, Intel Xeon).", "r²SCAN+rVV10 relaxation of a molecule in the DFT code, with the learned potential PET-MAD choosing the steps, 2 runs (4 atoms): 22 to 75 s each on 8 vCPUs (Intel Xeon).", "r²SCAN+rVV10 single point of a molecule in the DFT code, with a search for lower electronic states, 2 runs (4 atoms): 22 to 64 s each on 8 vCPUs (Intel Xeon).", "HSE06-D3(BJ) single point, with a search for lower electronic states, 3 runs (237 to 241 atoms): 447 to 1,378 s each on 16 vCPUs (AMD EPYC, Intel Xeon).", "ωB97M-V single point, with a search for lower electronic states, 3 runs (237 to 241 atoms): 968 to 2,066 s each on 32 vCPUs (AMD EPYC, Intel Xeon).", "rev-vdW-DF2 single point of a molecule in the DFT code, with a search for lower electronic states, 2 runs (4 atoms): 38 to 53 s each on 8 vCPUs (Intel Xeon).", "optB88-vdW single point of a molecule in the DFT code, with a search for lower electronic states, 2 runs (4 atoms): 36 to 44 s each on 8 vCPUs (Intel Xeon).", "HSE06-D3(BJ) single point of a molecule in the DFT code, with a search for lower electronic states, 2 runs (4 atoms): 33 to 42 s each on 8 vCPUs (Intel Xeon).", "ωB97M-V single point of a molecule in the DFT code, with a search for lower electronic states, 2 runs (4 atoms): 65 to 112 s each on 8 vCPUs (Intel Xeon).", "rev-vdW-DF2 single points on 8 structures in the DFT code, with a search for lower electronic states (241 atoms): 1,261 s on 16 vCPUs (Intel Xeon).", "optB88-vdW single points on 8 structures in the DFT code, with a search for lower electronic states (241 atoms): 1,242 s on 16 vCPUs (Intel Xeon).", "HSE06-D3(BJ) single points on 8 structures in the DFT code, with a search for lower electronic states (241 atoms): 9,804 s on 16 vCPUs (Intel Xeon).", "ωB97M-V single points on 8 structures in the DFT code, with a search for lower electronic states (241 atoms): 9,421 s on 32 vCPUs (AMD EPYC).", "rev-vdW-DF2 single points on 4 structures in the DFT code, with a search for lower electronic states (241 atoms): 378 s on 16 vCPUs (AMD EPYC).", "optB88-vdW single points on 4 structures in the DFT code, with a search for lower electronic states (241 atoms): 655 s on 16 vCPUs (Intel Xeon).", "HSE06-D3(BJ) single points on 4 structures in the DFT code, with a search for lower electronic states (241 atoms): 2,995 s on 16 vCPUs (Intel Xeon).", "ωB97M-V single points on 4 structures in the DFT code, with a search for lower electronic states (241 atoms): 4,557 s on 32 vCPUs (AMD EPYC).", "r²SCAN+rVV10 force constants by finite differences in the DFT code, 41 runs (31 to 241 atoms): 615 to 3,972 s each on 16 vCPUs (AMD EPYC, Intel Xeon).", "r²SCAN+rVV10 force constants by finite differences in the DFT code (4 atoms): 124 s on 8 vCPUs (Intel Xeon)."]}